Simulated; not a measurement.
{"material": "amorphous SiO₂/largely crystalline HfO₂ with an oxide layer of 75% Ge and 25% Po", "family": "dipole layers between amorphous silica and largely crystalline hafnia", "design": {"dopant": "Po", "codopant": "Ge", "share": 75}, "added_cations_1e14_per_cm2": {"Ge": 5.44, "Po": 1.81}, "method": "Learned potentials made this structure. NEP89 quenched the two films, and PET-MAD relaxed them, and then, with every mass set to 25 u, melted the middle of the stack at 5000 K, held it at 3200 K for 4.5 ps, cooled it to 1400 K in 9 ps and then to 100 K, and relaxed it. r²SCAN at 500 eV (PAW, Γ point, dipole correction) then relaxed it for up to 12 steps, towards 0.12 eV/Å. Atoms tagged 0 stayed where the potentials put them, and those tagged 2 moved as one body. The undoped stacks' and crystalline oxides' values were calculated beforehand in the DFT code, with the same PAW files. A threshold shift is the vacuum step of a blank, which is the same stack with a layer of HfO₂, less this stack's.", "check_against_measurements": "This method missed its check: for six elements, differences between mean shifts were 0.32 V off, where 0.25 was allowed and predicting no change gives 0.44. That supports a large change's direction, and not its size. The other quantities are unchecked. No measured shift was compared for Ge. No measured shift was compared for Po.", "limits": "There is no silicon channel, gate metal or fixed charge, and the layer was put at the interface by hand. The potentials have no explicit long-range electrostatics. PET-MAD's energies favour large dipoles more than r²SCAN's do, so it probably exaggerates differences between layers. The slab's free faces can set its gap. The melt's height is fixed by an assumed volume for each oxide, which the added thickness mostly repeats.", "note": "This is one small glass. Its step scatters from glass to glass by 0.6 to 1.2 V, depending on the layer, so only the mean of many is a prediction. A state's shares are as the DFT code divides it among the atoms, and another division would give other shares.", "zero_of_the_shifts": "The blank only adds HfO₂ to HfO₂, which should shift nothing, yet its vacuum step lies 0.26 ± 0.05 V from that of the stack with no layer, for an unknown cause. So the zero of these shifts is unsure by about that much, and those from the blank were mostly more negative than the measured ones.", "threshold_shift_of_all_cells_V": {"mean": -0.609, "standard_error": 0.074, "cells": 126, "mean_from_the_stack_with_no_layer": -0.348}, "r2SCAN": {"vacuum_step_hafnia_less_silica_eV": -0.986, "slab_gap_eV": 3.455, "highest_filled_state_shares": {"O": 0.96, "Si": 0.0, "Hf": 0.04, "Ge": 0.0, "Po": 0.0}, "lowest_empty_state_shares": {"O": 0.46, "Si": 0.0, "Hf": 0.13, "Ge": 0.01, "Po": 0.41}, "threshold_shift_V": 0.035, "largest_force_left_eV_per_angstrom": 0.103, "dopants": {"Ge": {"effective_coordination_number": 4.42, "oxygen_bond_angstrom": 1.789, "share_of_its_oxygens_on_Si": 0.33, "share_of_its_oxygens_on_Hf": 0.52}, "Po": {"effective_coordination_number": 3.37, "oxygen_bond_angstrom": 2.049, "share_of_its_oxygens_on_Si": 0.0, "share_of_its_oxygens_on_Hf": 1.0}}, "Si_O_Si_bridges": 43, "oxygens_on_one_Si": 10, "O_O_bonds": 0}, "structure_from_the_learned_potentials": {"cell_angstrom": [10.5, 10.5, 29.0], "elements": "O O O O Si O O Si O O O Si O O Si O O Si O O O O O O O O O O Si O Si O Si O O Si O Si O O O O Si O Si O O Si O O Si Si Si O O Si O O O O O Si Si O Si Si O Si Si Si O O O O O O O O O O Hf Hf Hf Hf Hf O Hf O O Hf Hf O O O O O O O O Hf O O O Hf Hf O Hf O O Hf Hf O Hf O O Hf O O O O O O Hf O O Hf Hf Hf O O Hf Hf Hf O Hf O O O O O O O O O O O O O O O O O O O Ge Ge Po O O Ge O Ge O O Ge O Po Ge", "tags": "010000101011000010001100101101100111011101101010101010001111111000110110212121212221211122121222221122121221111222212111122112112111222211111221111111111111111111111111", "positions_angstrom": [[1.927, 1.31, 7.532], [6.645, 2.456, 12.609], [3.949, 4.829, 5.761], [0.362, 1.265, 5.411], [1.901, 1.433, 5.899], [4.692, 8.739, 5.277], [5.561, 7.724, 11.473], [2.369, 4.428, 5.891], [1.463, 0.813, 11.958], [0.579, 6.617, 7.335], [9.613, 6.867, 12.613], [4.048, 5.958, 13.502], [9.398, 4.539, 7.112], [5.057, 4.369, 7.962], [8.849, 8.543, 5.957], [2.846, 0.21, 5.385], [0.748, 8.829, 11.783], [0.757, 1.27, 8.648], [10.086, 7.746, 5.235], [2.122, 8.178, 5.756], [0.346, 5.001, 14.034], [8.623, 9.193, 11.986], [7.41, 8.107, 5.324], [7.438, 3.297, 8.337], [5.61, 2.599, 9.945], [5.612, 6.641, 6.57], [4.82, 7.75, 9.153], [3.166, 9.282, 11.11], [5.364, 5.053, 6.531], [9.291, 3.717, 11.328], [1.525, 4.157, 13.302], [6.166, 9.104, 7.395], [8.04, 3.655, 6.86], [1.319, 4.102, 11.695], [0.127, 5.017, 9.453], [8.518, 8.292, 9.082], [9.86, 1.13, 7.844], [1.658, 9.971, 11.06], [4.247, 1.257, 11.726], [0.65, 2.519, 9.658], [2.357, 2.89, 5.337], [8.103, 9.809, 9.528], [5.9, 6.922, 10.069], [6.804, 4.389, 6.05], [0.195, 3.804, 10.541], [1.598, 4.3, 7.346], [4.509, 9.26, 13.426], [5.981, 8.136, 6.087], [6.407, 0.199, 11.354], [1.528, 5.65, 5.136], [5.279, 1.124, 10.505], [9.491, 1.085, 6.257], [6.088, 3.902, 9.123], [8.904, 10.156, 5.805], [3.611, 9.394, 7.583], [0.962, 7.053, 5.817], [2.951, 4.806, 13.663], [9.728, 7.783, 10.034], [7.336, 7.282, 9.471], [1.159, 10.443, 9.58], [5.985, 5.27, 10.085], [8.003, 10.38, 11.055], [4.164, 8.397, 12.062], [8.875, 8.168, 7.531], [4.966, 9.235, 8.474], [0.256, 5.11, 7.85], [3.39, 7.04, 12.51], [10.05, 6.402, 14.111], [3.306, 9.262, 5.983], [9.806, 8.127, 11.614], [5.016, 0.113, 9.287], [8.444, 2.309, 6.037], [2.564, 6.541, 23.802], [2.539, 0.09, 20.051], [2.56, 1.292, 23.805], [9.865, 2.387, 18.785], [6.062, 8.981, 23.86], [6.792, 2.732, 19.299], [4.309, 1.331, 21.85], [2.578, 5.265, 20.228], [9.562, 5.17, 22.33], [4.312, 2.584, 23.435], [0.813, 7.833, 23.432], [8.105, 2.31, 17.946], [7.811, 7.834, 23.432], [5.403, 5.172, 13.071], [0.932, 6.376, 19.686], [9.663, 9.418, 16.173], [7.811, 1.334, 21.85], [0.812, 2.583, 23.433], [0.882, 1.347, 19.723], [2.563, 8.981, 23.864], [2.288, 8.857, 16.297], [0.814, 4.055, 22.044], [0.808, 1.332, 21.848], [2.562, 3.732, 23.862], [9.561, 6.538, 23.802], [7.809, 6.583, 21.848], [0.537, 8.087, 18.587], [4.34, 8.823, 15.659], [6.06, 6.54, 23.802], [9.562, 3.729, 23.856], [7.054, 10.45, 13.932], [2.564, 10.42, 22.336], [9.636, 9.539, 18.469], [6.062, 1.291, 23.805], [6.062, 5.17, 22.331], [5.876, 0.123, 20.109], [8.015, 0.214, 17.84], [7.614, 6.486, 19.651], [2.382, 9.223, 18.503], [7.812, 9.306, 22.044], [6.062, 10.42, 22.335], [9.563, 8.978, 23.856], [6.063, 3.732, 23.859], [6.206, 9.371, 18.508], [4.31, 6.581, 21.845], [8.066, 8.358, 18.892], [5.799, 7.807, 19.65], [6.016, 5.322, 20.217], [4.317, 6.053, 17.83], [4.312, 4.054, 22.045], [4.312, 7.832, 23.432], [4.28, 8.93, 17.703], [7.067, 1.655, 16.108], [7.812, 2.584, 23.433], [7.803, 10.268, 15.668], [4.379, 4.928, 16.356], [4.312, 9.304, 22.046], [2.556, 4.308, 16.21], [5.367, 0.833, 13.339], [4.287, 6.415, 19.771], [9.564, 10.419, 22.333], [0.816, 9.306, 22.046], [2.562, 5.169, 22.332], [7.812, 4.056, 22.043], [0.717, 5.319, 18.016], [4.863, 3.165, 17.241], [0.604, 7.544, 14.613], [8.842, 6.328, 15.201], [2.691, 7.727, 19.738], [9.562, 1.287, 23.805], [0.811, 6.58, 21.848], [4.273, 6.729, 14.982], [6.38, 4.803, 15.504], [9.503, 5.777, 20.151], [5.195, 0.773, 17.825], [8.73, 1.277, 11.238], [9.808, 10.488, 20.172], [1.168, 10.464, 14.537], [9.519, 1.632, 13.688], [0.892, 0.12, 18.045], [8.794, 3.732, 16.676], [2.036, 2.71, 18.742], [6.378, 3.88, 13.827], [8.508, 2.608, 12.489], [4.944, 1.921, 19.564], [4.513, 0.401, 15.316], [7.538, 5.886, 17.761], [0.75, 9.053, 15.438], [5.14, 2.66, 14.557], [7.973, 5.204, 16.234], [6.374, 9.037, 16.306], [8.131, 3.986, 13.704], [5.263, 1.772, 16.249], [1.56, 2.675, 13.969], [0.971, 3.542, 17.199], [0.709, 1.24, 13.456]]}, "structure_after_r2SCAN": {"cell_angstrom": [10.5, 10.5, 29.0], "elements": "O O O O Si O O Si O O O Si O O Si O O Si O O O O O O O O O O Si O Si O Si O O Si O Si O O O O Si O Si O O Si O O Si Si Si O O Si O O O O O Si Si O Si Si O Si Si Si O O O O O O O O O O Hf Hf Hf Hf Hf O Hf O O Hf Hf O O O O O O O O Hf O O O Hf Hf O Hf O O Hf Hf O Hf O O Hf O O O O O O Hf O O Hf Hf Hf O O Hf Hf Hf O Hf O O O O O O O O O O O O O O O O O O O Ge Ge Po O O Ge O Ge O O Ge O Po Ge", "tags": "010000101011000010001100101101100111011101101010101010001111111000110110212121212221211122121222221122121221111222212111122112112111222211111221111111111111111111111111", "positions_angstrom": [[1.927, 1.31, 7.532], [6.887, 2.515, 12.575], [3.949, 4.829, 5.761], [0.362, 1.265, 5.411], [1.901, 1.433, 5.899], [4.692, 8.739, 5.277], [5.683, 7.802, 11.431], [2.369, 4.428, 5.891], [1.596, 0.876, 11.886], [0.579, 6.617, 7.335], [9.801, 6.889, 12.601], [4.353, 5.971, 13.476], [9.398, 4.539, 7.112], [5.057, 4.369, 7.962], [8.849, 8.543, 5.957], [2.846, 0.21, 5.385], [0.814, 8.903, 11.784], [0.757, 1.27, 8.648], [10.086, 7.746, 5.235], [2.122, 8.178, 5.756], [0.722, 5.102, 13.93], [8.675, 9.147, 11.96], [7.41, 8.107, 5.324], [7.438, 3.297, 8.337], [5.622, 2.61, 9.935], [5.612, 6.641, 6.57], [4.848, 7.744, 9.145], [3.248, 9.297, 11.141], [5.364, 5.053, 6.531], [9.592, 3.666, 11.468], [1.841, 4.202, 13.186], [6.166, 9.104, 7.395], [8.04, 3.655, 6.86], [1.619, 4.161, 11.576], [0.161, 5.013, 9.456], [8.585, 8.302, 9.087], [9.86, 1.13, 7.844], [1.744, 10.003, 11.036], [4.391, 1.275, 11.78], [0.749, 2.53, 9.634], [2.357, 2.89, 5.337], [8.206, 9.83, 9.518], [5.96, 6.945, 10.047], [6.804, 4.389, 6.05], [0.392, 3.818, 10.542], [1.598, 4.3, 7.346], [4.72, 9.304, 13.416], [5.981, 8.136, 6.087], [6.542, 0.257, 11.324], [1.528, 5.65, 5.136], [5.356, 1.13, 10.508], [9.491, 1.085, 6.257], [6.096, 3.915, 9.119], [8.904, 10.156, 5.805], [3.611, 9.394, 7.583], [0.962, 7.053, 5.817], [3.306, 4.76, 13.548], [9.815, 7.789, 10.015], [7.398, 7.294, 9.457], [1.187, 10.438, 9.564], [6.027, 5.293, 10.062], [8.125, 10.382, 11.05], [4.299, 8.447, 12.071], [8.875, 8.168, 7.531], [4.966, 9.235, 8.474], [0.256, 5.11, 7.85], [3.603, 7.06, 12.548], [10.388, 6.466, 14.056], [3.306, 9.262, 5.983], [9.907, 8.142, 11.592], [5.042, 0.096, 9.318], [8.444, 2.309, 6.037], [3.037, 6.543, 23.749], [3.007, 0.108, 19.985], [3.032, 1.294, 23.752], [10.295, 2.374, 18.742], [6.534, 8.983, 23.808], [7.192, 2.718, 19.293], [4.782, 1.333, 21.798], [3.043, 5.272, 20.175], [10.035, 5.172, 22.278], [4.785, 2.587, 23.382], [1.286, 7.835, 23.379], [8.519, 2.322, 17.946], [8.283, 7.836, 23.379], [5.747, 5.23, 13.069], [1.391, 6.382, 19.633], [10.076, 9.499, 16.093], [8.284, 1.336, 21.797], [1.285, 2.585, 23.38], [1.323, 1.342, 19.671], [3.035, 8.984, 23.811], [2.681, 8.865, 16.229], [1.286, 4.057, 21.991], [1.281, 1.335, 21.796], [3.035, 3.735, 23.809], [10.033, 6.54, 23.75], [8.282, 6.586, 21.795], [0.971, 8.092, 18.531], [4.737, 8.847, 15.616], [6.533, 6.542, 23.75], [10.035, 3.731, 23.803], [7.295, 10.544, 13.898], [3.037, 10.422, 22.283], [10.07, 9.55, 18.389], [6.534, 1.294, 23.752], [6.534, 5.172, 22.279], [6.33, 0.125, 20.061], [8.453, 0.246, 17.766], [8.075, 6.511, 19.606], [2.812, 9.222, 18.455], [8.284, 9.309, 21.992], [6.535, 10.422, 22.282], [10.035, 8.98, 23.803], [6.535, 3.734, 23.806], [6.643, 9.39, 18.44], [4.782, 6.584, 21.793], [8.506, 8.377, 18.817], [6.248, 7.824, 19.578], [6.477, 5.345, 20.161], [4.699, 6.053, 17.786], [4.784, 4.057, 21.992], [4.784, 7.834, 23.38], [4.696, 8.92, 17.645], [7.427, 1.704, 16.097], [8.285, 2.587, 23.38], [8.197, 10.371, 15.563], [4.768, 4.927, 16.325], [4.785, 9.307, 21.993], [2.957, 4.274, 16.138], [5.59, 0.905, 13.343], [4.748, 6.434, 19.727], [10.036, 10.422, 22.28], [1.288, 9.308, 21.993], [3.035, 5.172, 22.279], [8.284, 4.059, 21.991], [1.168, 5.312, 17.969], [5.24, 3.184, 17.263], [0.927, 7.642, 14.493], [9.238, 6.337, 15.195], [3.136, 7.742, 19.698], [10.035, 1.29, 23.752], [1.284, 6.583, 21.795], [4.603, 6.729, 14.953], [6.763, 4.844, 15.496], [9.967, 5.789, 20.101], [5.585, 0.777, 17.809], [8.933, 1.228, 11.286], [10.271, 10.466, 20.112], [1.623, 10.541, 14.502], [9.755, 1.491, 13.755], [1.334, 0.134, 17.985], [9.208, 3.727, 16.654], [2.478, 2.706, 18.686], [6.69, 3.916, 13.829], [8.758, 2.536, 12.551], [5.362, 1.898, 19.547], [4.831, 0.444, 15.325], [7.98, 5.887, 17.728], [1.155, 9.113, 15.363], [5.463, 2.712, 14.584], [8.379, 5.188, 16.199], [6.783, 9.12, 16.233], [8.448, 3.886, 13.796], [5.625, 1.794, 16.26], [1.765, 2.739, 13.883], [1.41, 3.542, 17.171], [0.971, 1.256, 13.448]]}, "run_times": ["melt and quench of 2 cells with the learned potential PET-MAD, 64 runs (168 atoms): 3,401 to 5,595 s each on 4 vCPUs (AMD EPYC, Intel Xeon).", "r²SCAN relaxation, 128 runs (168 atoms): 415 to 2,333 s each on 16 vCPUs (AMD EPYC, Intel Xeon).", "HSE06 single point, 4 runs (168 atoms): 967 to 1,011 s each on 16 vCPUs (AMD EPYC)."]}